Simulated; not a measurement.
{"formula": "Pa6NpN12", "space_group": "R-3", "property": "electric field gradients and quadrupole couplings", "method": {"name": "r²SCAN", "program": "dft", "known_error": "In our tests on 74 crystals, none a known magnet or with a U, 83 quadrupole couplings lay typically 10% from the measured ones, but small ones can be far off, and in four salts with nearly degenerate d orbitals Fe's Mössbauer splittings were mostly 1.6 to 3 times too large."}, "notes": ["The gradients are for atoms at rest. Vzz is the tensor's principal value of largest size. A coupling is the size of eQVzz/h, for the isotope's tabulated quadrupole moment Q (Stone, IAEA, INDC(NDS)-0833, 2021). A site's number counts its element's sites in the structure's order.", "Spin–orbit coupling is left out, which can move the gradients at and beside Pa and Np. In our tests it moved some heavy elements' by next to nothing, and Bi's in Bi₂Se₃ by over half.", "The gradients are those of the magnetic state, whose order, uneven filling of the orbitals or slight distortion can give a site a gradient or an asymmetry that the structure's symmetry forbids. Where it makes a site's atoms differ, the largest is given. An NQR line leaves out the hyperfine field of that order, which would split it.", "The remaining notes are on the crystal's structure and ground state.", "Few compounds of Pa have been made, so a missing competing phase is likelier than usual.", "A partly filled 5f shell has several states in r²SCAN, and a calculation can end in one that is up to 0.1 eV per atom above the lowest, with another gap and another ranking of the magnetic orders.", "The ground state's moments on neptunium are the spins alone, without the orbital moments that spin–orbit coupling brings. The real moments on neptunium, and their order, may be quite different, or they may vanish.", "r²SCAN puts the filled 5f levels of neptunium too high and the empty ones too low, so the real gap may be much wider than r²SCAN's.", "With spin–orbit coupling a gap in r²SCAN is usually too narrow, so it needn't be nearer the real one than the gap without.", "r²SCAN can choose the wrong magnetic order, or give one to a crystal that really has none."], "caution": "Some of these results are doubtful; see the notes after them.", "structure": {"cell": {"a": 10.048, "c": 9.432}, "sites": [["Pa", "18f", 0.0477, 0.2558, 0.6558], ["Np", "3a", 0, 0, 0], ["N", "18f", 0.0329, 0.2252, 0.4005], ["N", "18f", 0.0401, 0.2075, 0.895]], "relaxed_in": "r²SCAN", "starting_structure": "a calculated one from the Alexandria database"}, "values": {"sites": {"Pa": {"Vzz_1e21_V_per_m2": null}, "Np": {"Vzz_1e21_V_per_m2": null}, "N1": {"Vzz_1e21_V_per_m2": 1.15, "asymmetry": 0.81, "Vzz_axis": "at 84° to its shortest bond (to Pa)", "isotope": "14N", "quadrupole_coupling_size_MHz": 0.571, "highest_NQR_line_MHz": 0.543}, "N2": {"Vzz_1e21_V_per_m2": 1.01, "asymmetry": 0.74, "Vzz_axis": "at 55° to its shortest bond (to Np)", "isotope": "14N", "quadrupole_coupling_size_MHz": 0.497, "highest_NQR_line_MHz": 0.465}}}, "ground_state": {"method": "r²SCAN", "program": "dft", "energy_above_hull_meV_per_atom": 0, "magnetic_order": "antiferromagnetic"}, "notes_on_the_results": {"notes": ["In 10²¹ V/m², Vzz comes out as +31.0 (asymmetry 0.90) at Pa and +65.8 (asymmetry 0.00) at Np. That isn't given as a value, since the f shell may be partly filled, and this calculation can't be relied on for which of its orbitals are filled.", "By Löwdin's projections, N1's p orbital along the axis of Vzz holds 1.31 electrons, and the two across it 1.32 each on average; N2's p orbital along the axis of Vzz holds 1.29 electrons, and the two across it 1.31 each on average. These counts move charge from anions to cations, so they compare only between sites with like neighbours, and to about 0.03 electron. In our tests an imbalance of under 0.2 electron followed the gradient poorly.", "Where the asymmetry is near 1, Vzz's sign and axis say little.", "The remaining notes are on the crystal's structure and ground state.", "The ground state's band edges weren't searched for again with spin–orbit coupling, so its gap with that may be too wide."]}, "run_times": {"this_property": ["r²SCAN single point with electric field gradients (38 atoms, 80 k-points, spin-polarised): 1.9 min on 16 vCPUs (Intel Xeon).", "r²SCAN single point (38 atoms, 80 k-points, spin-polarised): 2.4 min on 16 vCPUs (Intel Xeon).", "Together these used 69 vCPU-minutes."]}}